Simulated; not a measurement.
{"fragment": "C2H4", "formula": "C2H4", "face": "NiAl(100)", "about": "Part of a network of reactions for the thermal atomic layer deposition of NiAl on itself. The slab was cut from the crystal at rev-vdW-DF2's lattice (a = 2.881 Å), and is 8.6 Å thick, with its lowest 57% of atoms held and Al outermost. In rev-vdW-DF2 its surface energy is 26% above that of the lowest face that was tried, (110), at chemical potentials midway between those of the film's equilibria with its two neighbouring solids. In rev-vdW-DF2's tests of this slab with Cl, CO and an adatom, a finer k-mesh than the energies' moved an energy of adsorption by up to 0.02 eV (1.4%), a wider cell (where the site was the same) by 0.007 eV (0.4%), and more held layers by 0.03 eV (1.9%), where the percentages are of those energies' mean size.", "method": "Plane-wave PAW DFT. rev-vdW-DF2 made the structures and vibrations, from starts that learned potentials proposed, and r²SCAN+rVV10, optB88-vdW and RPBE are single points on those structures. optB88-vdW is close kin to rev-vdW-DF2, so their agreement shows little, and RPBE has no dispersion, so it binds large fragments too weakly. A star marks what is adsorbed. Each fragment is alone in its cell on a clean face, where a film that grows is crowded and rough. Energies are electronic, with no zero-point energy unless they say so. The slab is Al48Ni36, with its lowest 48 atoms held, in a cell of 1.00 nm² by 25 Å, with a dipole correction. Its k-mesh is 2×2 shifted for structures and 3×3 shifted for energies, which are extrapolated from a Gaussian smearing of 0.2 eV. Each energy had a search for lower electronic states. rev-vdW-DF2's also tested for a magnet, and the other methods have spin only where it found one. Free molecules and solids were relaxed in rev-vdW-DF2 too, in cells and meshes of their own, and each method has one cutoff for them and the slab. Atoms count as bonded within 1.22 times the sum of their covalent radii plus 0.1 Å, and hollows of different stacking aren't told apart. Wavenumbers are with the slab held still, so by the reduced mass the stretch of a bond to one of its atoms is too low, by up to about half where that atom is much the lighter.", "search": "The learned potential PET-MAD relaxed 40 starts, which were made by docking it at random sites. It then tried 16 changes to the lowest. Another learned potential relaxed 96 more starts. DFT relaxed 2 of the proposed structures.", "known_errors": ["Against 9 binding energies of H, O and small molecules on Ru, Rh and Ir, derived from measurements, the mean absolute error was 0.33 eV (29% of the mean size) in rev-vdW-DF2, 0.49 (43%) in r²SCAN+rVV10, 0.33 (29%) in optB88-vdW and 0.29 (25%) in RPBE. In rev-vdW-DF2, all of them were too strong. RPBE's error is mostly that of NH₃ and two alkanes, which it binds too weakly or not at all. In rev-vdW-DF2, 7 differences between them of over 0.2 eV (0.61 on average) were 25% off, and 100% had the right sign. So rev-vdW-DF2 missed our pass mark (0.2 eV and 25%, with differences under 50% off and 85% right in sign). Trends between faces are barely tested. No measured case had a halogen, a precursor or a large ligand, or was on Mo or a compound.", "A random 75 early fragments were searched again, about three times as hard and from another seed. In rev-vdW-DF2 that found a state over 0.1 eV lower (3% of a mean formation energy) in 6 of them, by at most 0.8 eV. The larger ones among them had had about 50 to 65 starts on PET-MAD, where later ones have 112."], "adsorption_energy_eV": {"reaction": "C2H4(g) → C2H4*", "rev-vdW-DF2": -1.8, "r²SCAN+rVV10": -1.92, "optB88-vdW": -1.85, "RPBE": -1.25, "range": "0.67 eV, 39% of their mean size (0.12 eV without RPBE)", "signs": "agree"}, "formation_energy_eV": {"reaction": "2 CH4(g) → C2H4* + 2 H2(g)", "rev-vdW-DF2": 0.55, "r²SCAN+rVV10": 0.69, "optB88-vdW": 0.46, "RPBE": 1.18, "range": "0.72 eV, 100% of their mean size (0.23 eV without RPBE)", "signs": "agree"}, "desorption": {"about": "Whole, by detailed balance with an ideal gas, assuming that every collision sticks with no barrier, on 15 sites a nm². It may react sooner. The adsorbate's atoms vibrate harmonically on a rigid slab, with imaginary modes and those under 50 cm⁻¹ raised to that, which understates the entropy of what is loosely bound.", "°C": [200, 300, 400], "rev-vdW-DF2_zero_point_change_on_adsorbing_eV": 0.02, "free_energy_of_adsorption_at_10_Pa_eV": {"rev-vdW-DF2": [-0.61, -0.37, -0.13], "r²SCAN+rVV10": [-0.74, -0.49, -0.25], "optB88-vdW": [-0.66, -0.42, -0.18], "RPBE": [-0.06, 0.19, 0.43]}, "log10_rate_constant_per_s": {"rev-vdW-DF2": [-2.3, 0.9, 3.2], "r²SCAN+rVV10": [-3.6, -0.2, 2.2], "optB88-vdW": [-2.9, 0.5, 2.8], "RPBE": [3.6, 5.8, 7.3], "range": [7.2, 6.0, 5.1], "range_without_RPBE": [1.3, 1.1, 1.0]}}, "in_rev-vdW-DF2": {"bonded": "C to 1 Al (×2)", "bonds_to_the_slab_Å": {"C1–Al(s)": [2.02], "C4–Al(s)": [2.02]}, "own_bonds_Å": {"C1–H2": 1.1, "C1–H3": 1.1, "C1–C4": 1.55, "C4–H5": 1.1, "C4–H6": 1.1}, "bader_charge_e": -1.36, "bader_charges_e": {"C1": -0.64, "H2": -0.02, "H3": -0.01, "C4": -0.64, "H5": -0.02, "H6": -0.01}, "work_function_eV": {"clean": 4.22, "with_it": 4.29}, "largest_move_of_a_slab_atom_Å": 0.19, "wavenumbers_cm-1": "77 109 200 433 499 554 570 910 952 1006 1083 1171 1364 1371 2904 2915 2948 2966", "structure_Å": "C1 0.00 0.00 2.09; H2 -0.98 0.31 2.49; H3 0.35 -0.83 2.73; C4 0.99 1.20 2.09; H5 1.97 0.89 2.49; H6 0.64 2.02 2.73; Al(s) -0.30 -0.61 0.19; Al(s) 1.28 1.80 0.19"}, "run_times": ["a search for a fragment's poses with the learned potential PET-MAD (90 atoms): 172 s on 16 vCPUs (AMD EPYC).", "relaxations with a learned potential, and not DFT (90 atoms): 12 s on one shared H100.", "rev-vdW-DF2 relaxation of a slab, 3 runs (84 to 90 atoms): 53 to 205 s each on 16 vCPUs (AMD EPYC, Intel Xeon).", "rev-vdW-DF2 single point on a slab, with a search for lower electronic states, 3 runs (84 to 90 atoms): 25 to 516 s each on 16 vCPUs (AMD EPYC, Intel Xeon).", "r²SCAN+rVV10 single point on a slab, with a search for lower electronic states, 2 runs (84 to 90 atoms): 214 to 404 s each on 16 vCPUs (Intel Xeon).", "optB88-vdW single point on a slab, with a search for lower electronic states, 2 runs (84 to 90 atoms): 37 to 42 s each on 16 vCPUs (AMD EPYC).", "RPBE single point on a slab, with a search for lower electronic states, 2 runs (84 to 90 atoms): 58 to 102 s each on 16 vCPUs (Intel Xeon).", "rev-vdW-DF2 force constants of an adsorbate by finite differences in the DFT code (90 atoms): 379 s on 16 vCPUs (AMD EPYC)."]}